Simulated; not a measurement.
{"formula": "BaZn(CO3)F2", "space_group": "P6_3/m", "property": "point defect", "of": {"defect": "Ba vacancy"}, "method": {"name": "HSE06 supercell at one k-point, with the atoms held where r²SCAN left them after a search in PBEsol, and corrected for its size", "program": "VASP 6.6.1, with our DFT code for the band gap and the permittivities, and pydefect 0.10.1 for the correction", "known_error": "This sort of defect wasn't checked systematically, but donors' levels deeper than 0.1 eV were 0.3 eV from measured ones on average, and anion vacancies' 0.5 eV; it binds localised holes less deeply than our study in r²SCAN, by up to 2 eV in the widest gaps."}, "notes": ["Charges from +2 to −2 were calculated, in a supercell of 64 atoms whose images lie 9.7 Å apart. There, at one mean-value k-point, away from Γ, VASP relaxed 27 defect structures with PBEsol, and then, with r²SCAN, the best at each charge that the defect held. A relaxation stops, often at its first step in the second functional, once it is predicted to gain under 4 meV more in the first or 8 meV in the second, and that gain is counted. One that runs out of steps may have up to 50 meV left. The size correction (after Kumagai and Oba) uses a static permittivity of 7.8 to 11.6 by axis.", "Only the nearest neighbours are listed, so longer bonds may be left out.", "The remaining notes are on the crystal's structure and ground state.", "The gap in r²SCAN is typically 20 to 30% too narrow, by our tests."], "caution": "Some of these results are doubtful; see the notes after them.", "structure": {"cell": {"a": 4.853, "c": 9.812}, "sites": [["Ba", "2b", 0, 0, 0], ["Zn", "2c", "1/3", "2/3", 0.25], ["C", "2d", "2/3", "1/3", 0.25], ["O", "6h", 0.3777, 0.1036, 0.25], ["F", "4f", "1/3", "2/3", 0.0456]], "relaxed_in": "r²SCAN", "starting_structure": "a measured one from the Crystallography Open Database"}, "values": {"host_band_gap_eV": 7.14, "stable_charges": [1, -2], "further_charges_may_be_stable": true, "transition_levels": [{"charges": "+1/-2", "above_valence_band_eV": 0.8, "below_conduction_band_eV": 6.35}]}, "ground_state": {"method": "r²SCAN", "program": "our DFT code", "energy_above_hull_meV_per_atom": 0, "magnetic_order": "none"}, "notes_on_the_results": {"notes": ["VASP then ran HSE06 on four of the defect's structures and on the perfect cell, with the atoms held. Those are the states that were stable in r²SCAN or might become so, and the hybrid hasn't tested any other charge. The valence-band top is the perfect cell's highest level, moved by r²SCAN's step from its k-point to the true top, and the gap of 7.1 eV is HSE06's by our DFT code.", "As the Fermi level rises through the gap, the defect's charge goes from +1 to −2. (+1/−2) lies 0.80 eV above the valence-band top and 6.35 eV below the conduction-band bottom. It takes more than one electron at once (negative U), and there the charge 0 lies 0.32 eV higher and −1 lies 0.02 eV higher.", "Counting from the valence-band top, the study from r²SCAN's energies, in the same gap, has (+1/−1) unsettled at 0.33 eV; (−1/−2) at 1.70 eV. That study's energy at a charge of −1 isn't plain r²SCAN's, whose self-interaction tends to spread a carrier. The trapped hole's energy is taken from its orbital, as calculated in the same structure without that carrier. Not all of that study's levels are settled.", "At a charge of −2, its 6 nearest F (at first 2.84 Å away) move about 0.2 Å outwards, and its 6 nearest O (at first 2.95 Å away) move about 0.1 Å outwards. At a charge of +1, with one unpaired electron and 67% of the atoms' spin on one O, one O atom nearby moves 1.4 Å, and then has 1 O at 1.33 Å, while one other O atom moves 0.7 Å towards the site.", "At a charge of +1, HSE06 leaves a force of 1.6 eV/Å, net of any in the perfect cell, on an atom, so that state might gain up to some tenths of an eV by relaxing. With self-interaction taken out, the study in r²SCAN traps a hole 1.70 eV from the valence-band top, at a charge of −1. Methods can differ by half an eV or more on such a carrier, even on one structure.", "At a charge of +2, +1 and 0 at least one starting structure didn't settle, or rearranged the whole cell, and is left out. At a charge of 0 or above, the vacancy's holes can bond the anions around it in many ways. So further starting structures brought those anions together, or moved one towards the empty site. The most promising new structures, if any, were also relaxed in r²SCAN, and count where it finds them clearly lower. A still lower one isn't ruled out.", "HSE06 often makes so wide a gap too narrow, by a few tenths of an eV or, in the widest, by over 2 eV, so levels may lie further from one edge or both than is given, and one just inside the true gap may be missed."]}, "run_times": {"this_property": ["Our DFT code, r²SCAN single point (16 atoms, 75 k-points): 8 s on 4 vCPUs (AMD EPYC).", "Our DFT code, HSE06 single point with band energies (16 atoms, 32 k-points, bands at 1 k-point): 26 s on 16 vCPUs (AMD EPYC).", "Our DFT code, r²SCAN single point with band energies (16 atoms, 108 k-points, bands at 4 k-points): 12 s on 4 vCPUs (AMD EPYC).", "Our DFT code, r²SCAN DFPT Γ-point phonons, permittivity and Born charges with their ground state (16 atoms, 75 k-points, further k-points of its own for the field's response): 21 s on 16 vCPUs (AMD EPYC).", "pydefect, finite-size charge corrections, 31 runs: 2 to 6 s each on 4 vCPUs, summing to 79 s.", "Its runs, timed or not, include those on the perfect crystal, and the semilocal search for the defect's structures."]}}